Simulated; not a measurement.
{"formula": "CeRhGa", "space_group": "Pnma", "property": "magnetic ordering temperature, exchange couplings and magnons", "method": {"name": "r²SCAN linear response, with a classical Monte Carlo", "program": "The DFT code and UppASD 6.0.2"}, "notes": ["The spins are turned slightly, with all the electrons free to relax, and the energy is mapped on E = −Σ J e·e over pairs of unit vectors, so a positive J favours parallel spins.", "The response is on a k-mesh of 432 points, with 132 empty bands and a smearing of 0.1 eV.", "The Curie–Weiss temperature is much rougher than an ordering temperature, and can have the wrong sign where couplings compete.", "The remaining notes are on the crystal's structure and ground state.", "r²SCAN leaves the 4f electron of trivalent Ce at the Fermi level, which can make an insulator a metal. A partly filled 4f shell has several states in r²SCAN, and a calculation can end in one that is up to 0.1 eV per atom above the lowest.", "r²SCAN can give a metal moments that are too large, or that the real one lacks, and can choose the wrong order."], "caution": "Some of these results are doubtful; see the notes after them.", "values": {"curie_temperature_K": null}, "structure": {"cell": {"a": 7.395, "b": 4.652, "c": 6.929}, "sites": [["Ce", "4c", 0.03, 0.25, 0.181], ["Rh", "4c", 0.3506, 0.25, 0.9377], ["Ga", "4c", 0.1904, 0.25, 0.6116]], "relaxed_in": "r²SCAN", "starting_structure": "a calculated one from the Materials Project"}, "ground_state": {"method": "r²SCAN", "program": "dft", "energy_above_hull_meV_per_atom": 25, "magnetic_order": "ferromagnetic", "kind_of_order_is_decided_in_this_method": false}, "notes_on_the_results": {"notes": ["Because of the f moments of Ce, none of the figures below is given as a value.", "In this calculation it is a metal. Its spins are Ce 0.91 μB, with what they induce around them. Spin–orbit coupling is left out, and the functional describes the f moments of Ce badly, so what follows may be far from the truth.", "The chief couplings in meV, each with the first atom's number of such neighbours: Ce–Ce +1.19 (2 at 3.45 Å), +0.41 (2 at 3.82 Å), +0.53 (2 at 5.02 Å), +0.54 (4 at 5.29 Å), +0.25 (4 at 6.02 Å), −0.68 (2 at 6.93 Å). They are chosen by strength, number and nearness, and the strongest left out is Ce–Ce −0.26 (2 at 8.56 Å), +0.05 (2 at 8.56 Å).", "All of one atom's couplings add up to: Ce +6.89 meV. The model fades them out between 7 and 14 Å, and each sum is of the faded ones, though the chief couplings are given whole.", "In the model this order is stable against every small turn, so no spiral, canting or other order lies lower.", "In a classical Monte Carlo (UppASD) it orders at 20 K, against 27 K in mean field. Moments this small change their size as they turn, which the model leaves out, so the temperatures may be wrong by a factor of two or more. The Curie–Weiss temperature is +27 K.", "Magnons, by UppASD's linear spin-wave theory without anisotropy: their band is 28 meV wide, and the stiffness D of ħω = Dq² is 41 meV Å², the geometric mean of three principal values that run from 20 to 70. That is an exchange stiffness A of 0.25 pJ/m. The higher magnons would be broadened by the electrons' spin flips. The model holds these small moments at a fixed size, so its magnons may be far off.", "The remaining notes are on the crystal's structure and ground state.", "The crystal lies 25 meV per atom above another structure of this formula, one from our own calculations in space group Pnma too but with its atoms arranged differently.", "The magnetic order is undecided, since the lowest states are too close to rank with confidence."]}, "run_times": {"this_property": ["r²SCAN single point (12 atoms, 60 k-points, spin-polarised, light settings): 23 s on 4 vCPUs (AMD EPYC).", "r²SCAN single point with exchange couplings (12 atoms, 432 k-points, spin-polarised): 52 min on 16 vCPUs (AMD EPYC).", "UppASD, classical Heisenberg Monte Carlo temperature scan with the model's ground state and spin waves (4 spins and 396 couplings per cell, supercells of some thousands of spins): 18 s on 16 vCPUs (Intel Xeon).", "Together these used 14 vCPU-hours."]}}